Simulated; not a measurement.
{"formula": "K4UO5", "space_group": "P-1", "property": "Seebeck coefficient against doping and temperature", "of": {"carriers": "holes"}, "method": {"name": "Boltzmann equation at a constant relaxation time, on HSE06's bands with spin–orbit coupling, as our own script fitted them to its levels and r²SCAN's", "program": "The DFT code and BoltzTraP2 26.3.1", "known_error": "In our only tests with gaps over 1 eV in r²SCAN, on three oxides and TiCoSb, whose gaps reach 2.2 eV, it fell short of all 14 measured coefficients, typically by a third. Our checks add no k-points between the lines that a note describes, so a value can occasionally be off by several times what they show, above all where many bands cross near an edge, as in a supercell."}, "notes": ["Each mass is that of one parabolic band with as many holes and the same conductivity or Seebeck coefficient.", "The values without an axis are for grains of all orientations side by side. In so low a symmetry the axes are the conductivity's principal ones, which are found anew at each doping and temperature.", "While one sign of carrier conducts, the coefficient depends on how the relaxation time changes with energy, and not on its length. The second set of values has scattering in proportion to the density of states, which in doped crystals missed measurements by more, nearly always falling short, and sometimes had the wrong sign.", "Doping only moves the Fermi level in the static crystal's bands, which is crude at 10²¹ per cm³. Phonon drag and polarons are left out, and whether the crystal can be so doped or so heated isn't calculated.", "The remaining notes are on the crystal's structure and ground state.", "Where empty 5f levels set the gap, that in r²SCAN can be far narrower than a hybrid functional's, and we haven't tested it against measurement.", "With spin–orbit coupling a gap in r²SCAN is usually too narrow, so it needn't be nearer the real one than the gap without."], "caution": "Some of these results are doubtful; see the notes after them.", "structure": {"cell": {"a": 6.451, "b": 6.474, "c": 9.714, "alpha": 108.86, "beta": 101.41, "gamma": 102.36}, "sites": [["K", "1a", 0, 0, 0], ["K", "1f", 0.5, 0, 0.5], ["K", "2i", 0.0008, 0.1979, 0.4031], ["K", "2i", 0.4813, 0.1963, 0.9034], ["K", "2i", 0.4963, 0.6113, 0.6973], ["U", "2i", 0.0055, 0.5949, 0.1963], ["O", "2i", 0.1814, 0.4305, 0.0352], ["O", "2i", 0.198, 0.2554, 0.6931], ["O", "2i", 0.1984, 0.716, 0.8415], ["O", "2i", 0.2068, 0.9077, 0.2362], ["O", "2i", 0.2113, 0.592, 0.3896]], "relaxed_in": "r²SCAN", "starting_structure": "a calculated one from the Materials Project"}, "values": {"net_doping_per_cm3": [1e+18, 1e+19, 1e+20, 1e+21], "seebeck_coefficient_microvolt_per_K": {"300 K": [784, 586, 387, 189], "600 K": [818, 619, 420, 219], "900 K": [832, 633, 434, 232]}, "seebeck_coefficient_with_scattering_by_density_of_states_microvolt_per_K": {"300 K": [744, 546, 349, 159], "600 K": [803, 605, 406, 207], "900 K": [826, 627, 429, 228]}, "seebeck_coefficient_by_axis_microvolt_per_K": {"best conducting": {"300 K": [779, 580, 382, 183], "600 K": [812, 613, 414, 213], "900 K": [825, 627, 428, 226]}, "second": {"300 K": [790, 591, 393, 195], "600 K": [824, 625, 427, 225], "900 K": [840, 641, 442, 241]}, "third": {"300 K": [802, 603, 405, 205], "600 K": [833, 634, 436, 234], "900 K": [844, 645, 447, 245]}}, "conductivity_over_relaxation_time_1e18_per_ohm_m_s": {"300 K": [0.0013, 0.013, 0.13, 1.2], "600 K": [0.00073, 0.0073, 0.072, 0.67], "900 K": [0.00049, 0.0049, 0.049, 0.46]}, "conductivity_over_relaxation_time_by_axis_1e18_per_ohm_m_s": {"best conducting": {"300 K": [0.0026, 0.026, 0.26, 2.3], "600 K": [0.0014, 0.014, 0.14, 1.2], "900 K": [0.00089, 0.0089, 0.089, 0.83]}, "second": {"300 K": [0.0009, 0.009, 0.089, 0.81], "600 K": [0.00052, 0.0052, 0.051, 0.48], "900 K": [0.00036, 0.0036, 0.036, 0.34]}, "third": {"300 K": [0.00049, 0.0049, 0.049, 0.45], "600 K": [0.0003, 0.003, 0.03, 0.29], "900 K": [0.00022, 0.0022, 0.022, 0.21]}}, "fermi_level_below_the_valence_band_top_eV": {"300 K": [-0.19, -0.13, -0.07, 0.0], "600 K": [-0.43, -0.31, -0.19, -0.06], "900 K": [-0.67, -0.49, -0.32, -0.13]}, "conductivity_mass_in_electron_masses": {"300 K": [21, 21, 21, 24], "600 K": [39, 39, 39, 42], "900 K": [58, 58, 58, 62]}, "seebeck_mass_in_electron_masses": {"300 K": [9.5, 9.5, 9.4, 8.7], "600 K": [6.1, 6.1, 6.1, 5.6], "900 K": [4.6, 4.6, 4.5, 4.2]}, "highest_power_factor_over_relaxation_time_1e10_W_per_m_K2_s": {"300 K": 4.2, "600 K": 3.2, "900 K": 2.5}, "doping_at_that_power_factor_per_cm3": {"300 K": 9e+20, "600 K": 1e+21, "900 K": 1e+21}, "seebeck_coefficient_at_that_power_factor_microvolt_per_K": {"300 K": 195, "600 K": 219, "900 K": 232}, "gap_of_these_bands_eV": 3.76}, "ground_state": {"method": "r²SCAN", "program": "dft", "energy_above_hull_meV_per_atom": 0, "magnetic_order": "none"}, "notes_on_the_results": {"notes": ["Those differ slightly, which adds to the error of any difference between the runs, and can by itself fail a check.", "The holes are so heavy that they may hop rather than move in bands, which the calculation assumes.", "The bands are r²SCAN's, corrected by a fit to HSE06's own levels at 38 k-points. Near the edges the fit misses a point that is left out of it by about 4 meV, on average.", "The bands have a gap of 3.76 eV. HSE06 places f bands only roughly, so these results would be unreliable if the narrow f bands of U lay near a band edge, which this calculation doesn't tell.", "Within 0.3 eV of their top, the valence bands have maxima at the zone-boundary point k = (0.5, 0, −0.5) (one valley), at the zone-boundary point k = (0.5, 0, −0.5) (one valley, 0.03 eV lower), at the zone-boundary point k = (0, 0.5, 0) (one valley, 0.10 eV lower) and at Γ (one valley, 0.27 eV lower). Here k is in the reciprocal axes of the conventional cell. Valleys with a barrier of under 15 meV between them count as one. Where two bands cross, the interpolation can make the crossing look like a valley.", "The sums count the calculated bands' states within 1.2 eV of the band edges, with BoltzTraP2's limit on the Fermi function's argument (fd._FD_XMAX) set to 60. For the second set, our script finds the mean squared velocity at each energy in bins of 0.005 meV, on up to eight randomly shifted k-meshes.", "BoltzTraP2 interpolated the bands from 484 k-points that symmetry leaves distinct, and misses further points near the edges by about 1 meV. The crystal's lattice planes lie up to 8.8 Å apart, so each k-point near a band edge was put on a line of 16 across the zone, at right angles to those planes. As a check, the sums were repeated with lines of half as many, and with a Fourier series that is smoother from one line to the next, each time with other random shifts. That changes the given tables of Seebeck coefficients and conductivities by 2% or less, with a coefficient's size taken as at least 86 μV/K and at most 500.", "The highest power factor is sought among the dopings of 10¹⁷ to 10²¹ per cm³ that give the coefficient the carriers' own sign, and leave the Fermi level within 0.5 eV of the gap. At 600 and 900 K it is still rising at one of those limits.", "The remaining notes are on the crystal's structure and ground state.", "Learned potentials relaxed some other structures of this formula and put them higher, and DFT didn't calculate them, so one may still be lower."]}, "run_times": {"this_property": ["r²SCAN+SOC single point with band energies, 4 runs (20 atoms, 36 k-points): from 28 s (bands at 4 k-points) to 83 s (bands at 62 k-points) on 16 vCPUs (Intel Xeon), summing to 3.4 min.", "Gaussian-process model of a hybrid's correction to the bands, 3 runs: 2 s each on 4 vCPUs (AMD EPYC), summing to 6 s.", "HSE06+SOC single point with band energies, 3 runs (20 atoms, 12 k-points, light settings): from 20 min (bands at 9 k-points) to 25 min (bands at 12 k-points) on 32 vCPUs (Intel Xeon), summing to 67 min.", "r²SCAN+SOC single point with band energies, 5 runs (20 atoms, 36 k-points): from 6.4 min (bands at 86 k-points) to 11 min (bands at 85 k-points) on 16 vCPUs (Intel Xeon), summing to 43 min.", "BoltzTraP2, band interpolation and Boltzmann transport, 3 runs (20 atoms, 18 bands): from 31 s (244 irreducible k-points) to 35 s (484 irreducible k-points) on 4 vCPUs (AMD EPYC), summing to 97 s.", "BoltzTraP2, band interpolation and search for valleys (20 atoms, 18 bands, 62 irreducible k-points): 2 s on 4 vCPUs (AMD EPYC).", "Together these used 48 vCPU-hours."]}}